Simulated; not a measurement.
{"formula": "LaNi8P5", "space_group": "Pmmn", "property": "electric field gradients and quadrupole couplings", "method": {"name": "r²SCAN", "program": "our DFT code", "known_error": "In our tests on 74 crystals, 83 quadrupole couplings of various elements lay typically 10% from the measured ones, and within 25% four times in five, though small ones can be far off."}, "notes": ["The gradients are for atoms at rest. Vzz is the tensor's principal value of largest size. A coupling is the size of eQVzz/h, for the isotope's tabulated quadrupole moment Q (Stone, IAEA, INDC(NDS)-0833, 2021). A site's number counts its element's sites in the structure's order."], "caution": "Some of these results are doubtful; see the notes after them.", "values": {"sites": {"La": {"Vzz_1e21_V_per_m2": -5.77, "asymmetry": 0.09, "Vzz_axis": "along c (towards a neighbouring Ni)", "isotope": "139La", "quadrupole_coupling_size_MHz": 28.8, "highest_NQR_line_MHz": 6.16}, "Ni1": {"Vzz_1e21_V_per_m2": 1.8, "asymmetry": 0.01, "isotope": "61Ni", "quadrupole_coupling_size_MHz": 7.05, "highest_NQR_line_MHz": 3.53}, "Ni2": {"Vzz_1e21_V_per_m2": 0.78, "asymmetry": 0.44, "isotope": "61Ni", "quadrupole_coupling_size_MHz": 3.07, "highest_NQR_line_MHz": 1.58}, "Ni3": {"Vzz_1e21_V_per_m2": 2.2, "asymmetry": 0.2, "isotope": "61Ni", "quadrupole_coupling_size_MHz": 8.62, "highest_NQR_line_MHz": 4.34}, "Ni4": {"Vzz_1e21_V_per_m2": 2.36, "asymmetry": 0.86, "isotope": "61Ni", "quadrupole_coupling_size_MHz": 9.23, "highest_NQR_line_MHz": 5.16}, "Ni5": {"Vzz_1e21_V_per_m2": -1.03, "asymmetry": 0.17, "isotope": "61Ni", "quadrupole_coupling_size_MHz": 4.02, "highest_NQR_line_MHz": 2.02}, "P1": {"Vzz_1e21_V_per_m2": -2.77, "asymmetry": 0.47}, "P2": {"Vzz_1e21_V_per_m2": -1.84, "asymmetry": 0.27}, "P3": {"Vzz_1e21_V_per_m2": 4.55, "asymmetry": 0.29}}}, "structure": {"origin_choice": 2, "cell": {"a": 3.628, "b": 10.36, "c": 9.374}, "sites": [["La", "2a", 0.25, 0.25, 0.1726], ["Ni", "2a", 0.25, 0.25, 0.8361], ["Ni", "2b", 0.25, 0.75, 0.5406], ["Ni", "4e", 0.25, 0.0093, 0.8925], ["Ni", "4e", 0.25, 0.079, 0.4735], ["Ni", "4e", 0.25, 0.608, 0.3018], ["P", "2a", 0.25, 0.25, 0.6068], ["P", "4e", 0.25, 0.5594, 0.6675], ["P", "4e", 0.25, 0.6336, 0.0653]], "relaxed_in": "r²SCAN", "starting_structure": "a guess, made by putting other elements into another crystal's structure, and relaxing or resizing it with learned potentials"}, "ground_state": {"method": "r²SCAN", "program": "our DFT code", "energy_above_hull_meV_per_atom": 33, "magnetic_order": "none"}, "notes_on_the_results": {"notes": ["The gradient at Ni1, Ni2, Ni3, Ni4 and Ni5 is less sure than the known error says. In our repeats of gradients over 0.3 × 10²¹ V/m² that passed our other checks, our DFT code's and VASP's sizes differed by over a quarter at 17 of 48 sites of Ni and 12 of 44 of Ir, against 4% of all others.", "At Ni1, Ni2, Ni3, Ni4, Ni5, P1, P2 and P3, a coarser mesh of k-points may change the gradient by up to a quarter, or by 0.04 × 10²¹ V/m² where it is small.", "Where the asymmetry is near 1, Vzz's sign and axis say little."]}, "run_times": {"this_property": ["Our DFT code, r²SCAN single point with electric field gradients, 2 runs (28 atoms): 40 s (144 k-points) and 69 s (288 k-points) on 16 vCPUs (Intel Xeon)."]}}